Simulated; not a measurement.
{"title": "Ligand exchange on a hydrogen-ended face, on Si(111), with one H on each top Si atom: ZrCl₄ binds at Si–H and loses Cl as HCl", "sort": "ligand exchange on a hydrogen-ended face", "process": "Steps of this sort occur in a precursor's half-cycle of atomic layer deposition. These molecules and this surface are one of many combinations that were calculated for comparison, and need not be a working process.", "equation": "Si–H* + ZrCl₄ → Si–ZrCl₃* + HCl", "notation": "A star marks what is bound to the surface.", "surface": "Si(111), with one H on each top Si atom", "molecules": ["ZrCl₄, zirconium tetrachloride", "HCl, hydrogen chloride"], "series": [{"series": "on several surfaces: ZrCl₄ binds at X–H and loses Cl as HCl", "what_changes": "the surface", "here": "Si(111), with one H on each top Si atom"}, {"series": "on Si(111), with one H on each top Si atom: MCl₄ binds at Si–H and loses Cl as HCl", "what_changes": "the central atom M", "here": "Zr"}, {"series": "on Si(111), with one H on each top Si atom: ZrL₄ binds at Si–H and loses L as HL", "what_changes": "the ligand L", "here": "Cl"}], "method": {"slab": "The slab was cut from the bulk crystal, with 3 bilayers and an H-capped back. The lowest bilayer and its H are held. The cell has r²SCAN+rVV10's own lattice constants. For this record DFT relaxed all but the 27 held atoms of the slab's 72 (Si₅₄H₁₈), in a periodic cell of 11.53 by 11.53 Å at 120° (1.15 nm²) that is 27.5 Å high. Any DFT that went into making the slab beforehand, as for its lattice constants, was done in our DFT code, another plane-wave PAW code.", "dft": "Plane-wave PAW DFT in VASP 6.6.1, with a cutoff of 500 eV, a 2×2 mesh of k-points shifted from Γ by 0.5 and 0.5 of a step, Gaussian smearing of 0.01 eV and a dipole correction. Each gas is one molecule in a box, at the same cutoff. The PAW datasets are VASP's Cl_h, H_GW, Si and Zr_sv_GW, whose projectors are applied in real space on slabs. Structures were converged on r²SCAN+rVV10's own forces, to 0.03 eV/Å unless a doubt says otherwise, by our optimiser, in which a learned potential only chooses the next point. Each energy is then a single point from a fresh start, with its total moment held at a whole number. Where a closed shell on a slab had orbitals that polarise easily, or a narrow gap, a start with opposed moments was tried too, and a triplet if that won, if the gap was narrow or, in r²SCAN+rVV10, if one atom had filled and empty levels close together. A molecule with a small gap was tried at other total moments. Other methods began from r²SCAN+rVV10's moments, and on a slab kept an open shell's total. The lowest state is given, and that search can miss a lower one. The values in HSE06-D3(BJ), rev-vdW-DF2 and RPBE are such single points on r²SCAN+rVV10's structures, and not those methods' own minima or saddles. RPBE has no dispersion term, so can put a state that dispersion binds, as it does a large adsorbed molecule, far too high. Short launches in RPBE start each run, seed its spins, and print the charges of r²SCAN+rVV10's orbitals, which they then hold still. Their energies and forces, of which VASP can warn, aren't used.", "search": "Paths were searched with the potential PET-MAD (PET-MAD-S 1.6, learned from r²SCAN without spin), with D3(BJ) added. From 2 choices of reacting atoms it relaxed 196 poses with the bonds half made, tried to climb from 8 of them to saddles, and drove the bonds from 20 other starts, and found 28 paths, repeats included. A second learned potential made 123 further searches for saddles and relaxed 200 poses of the adsorbed gas. The path that is given began as the second potential's proposal. 8 of the lowest paths were then tried in DFT. The record gives one that runs downhill from the gas if there is one, and otherwise the lowest, preferring those without side reactions. Each saddle has a negative curvature in DFT, and was followed down on both sides. A lower path, or another reaction altogether, may exist. Any barrier between the gas and the path's start wasn't searched for in DFT.", "clusters": "A value “on a cluster” is the slab's in HSE06-D3(BJ), plus the named method's less HSE06-D3(BJ)'s on H10Cl4Si4Zr, which is cut from each structure around the reacting atoms, with H on its 9 cut bonds. A gas is its own cluster. Those runs are PySCF's, all-electron and scalar-relativistic (X2C), with density fitting and no counterpoise correction. The functionals are in x2c-TZVPPall with added diffuse functions, and the VV10 and rVV10 terms are evaluated on densities that were converged without them. CCSD(T) is on restricted Hartree–Fock orbitals in x2c-TZVPPall, with a frozen core, and without the empty natural orbitals that MP2 and HSE06 hardly fill. MP2 adds those orbitals and the step to x2c-QZVPPall with diffuse functions, without extrapolating. Whatever the cluster leaves out, such as most of a molecule's binding by dispersion, stays the hybrid's. As a test of the cut, the change from r²SCAN+rVV10 to HSE06-D3(BJ) in the barrier differs by 0.06 eV between cluster and slab, or 3% of that value. In six other cases, ωB97M-V's values on a cluster lay a mean 0.07 eV (6%) from its values on the whole slab in our DFT code, mostly binding more, and 0.19 eV (25%) for one adsorption.", "zero_point_terms": "They are harmonic, from the vibrations of 10 atoms at and around the reacting bonds, with all the others held. Each is for r²SCAN+rVV10's own states, and needn't suit a method whose value is between others. DFT's are from central differences of 0.03 Å, which soften the turning of an X–H, so that a free H₂'s or HF's reads up to about 200i cm⁻¹. "}, "known_errors": ["This sort of step hasn't been checked against measurements. Where 17 of our saddles' energies from the gas were set against experiments, mostly for small molecules on silicon and metals, r²SCAN+rVV10 was off by 0.38 eV on average (70% of their mean size), and too low in 16. On the same structures the error was 0.30 eV (55%) in rev-vdW-DF2, 0.28 eV (51%) in RPBE. These checks, and any counts of repeated searches, are from calculations in our DFT code, another code. On our DFT code's structures for 81 cases, VASP's barriers and energies differed from that code's by a mean 0.016 eV in r²SCAN+rVV10 (1.4% of their mean size), by 0.009 eV or less in HSE06-D3(BJ) and RPBE (under 1%), and by 0.031 eV in rev-vdW-DF2 (3%). In the 38 quickest of 64 cases that were repeated whole, r²SCAN+rVV10's values differed by a median 0.013 eV (1%). But three of those searches ended with another path or site, and had values up to fourfold, or 1.5 eV, apart.", "In 97 random steps of this kind, searched with one potential, a second search with twice the tries found a path more than 0.1 eV lower, or one with no barrier, in 16, where barriers averaged 0.9 eV. Three slower ones hadn't ended, and neither search can find a mechanism that wasn't among its routes.", "In our DFT code, a finer k-mesh moved barriers and reaction energies by under 0.01 eV on average (under 1%), and by 0.17 eV at most.", "Energies are electronic ones, extrapolated to no smearing, with no zero-point, thermal or entropy terms and no spin–orbit coupling. They hold for this slab and coverage, and the slab's size wasn't varied for this case."], "reacting_bonds": {"site_and_mechanism": "at a SiH bonded to three Si, with that group's own hydrogen", "bonds_to_form": ["H67–Cl75", "Zr73–Si49"], "bonds_to_break": ["Si49–H67"], "bonds_free_to_break_or_stay": ["Zr73–Cl75"]}, "outcome": "One saddle was found on the path.", "values": [{"quantity": "barrier", "definition": "The energy of the saddle less that of the adsorbed complex. The path itself starts 0.07 eV above the latter, and no barrier between those two was calculated.", "eV": {"r²SCAN+rVV10": 1.98, "CCSD(T) on a cluster": 2.09, "HSE06-D3(BJ)": 1.9, "rev-vdW-DF2": 1.91, "RPBE": 2.22, "ωB97M-V on a cluster": 2.13}, "agreement": "The slab's 3 methods with dispersion span 0.08 eV, or 4% of r²SCAN+rVV10's value.", "zero_point_term_to_add_eV": {"r²SCAN+rVV10": -0.06}}, {"quantity": "saddle's energy from the gas", "definition": "The energy of the saddle less that of the reactants apart. It's negative where the saddle lies below the gas's level.", "eV": {"r²SCAN+rVV10": 1.6, "CCSD(T) on a cluster": 1.57, "HSE06-D3(BJ)": 1.31, "rev-vdW-DF2": 1.51, "RPBE": 2.52, "ωB97M-V on a cluster": 1.6}, "agreement": "The slab's 3 methods with dispersion agree on the sign, and span 0.29 eV, or 18% of r²SCAN+rVV10's value. RPBE, without dispersion, has the same sign as r²SCAN+rVV10.", "zero_point_term_to_add_eV": {"r²SCAN+rVV10": -0.05}}, {"quantity": "reverse barrier", "definition": "The energy of the saddle less that of the path's end.", "eV": {"r²SCAN+rVV10": 0.33, "CCSD(T) on a cluster": 0.49, "HSE06-D3(BJ)": 0.36, "rev-vdW-DF2": 0.32, "RPBE": 0.32, "ωB97M-V on a cluster": 0.49}, "agreement": "The slab's 3 methods with dispersion span 0.04 eV, or 12% of r²SCAN+rVV10's value.", "zero_point_term_to_add_eV": {"r²SCAN+rVV10": -0.05}}, {"quantity": "largest rise", "definition": "Each method's own largest rise from one state to a later one, between the reactants and the products, among the states that it calculated. In r²SCAN+rVV10 it's from the adsorbed complex to the saddle.", "eV": {"r²SCAN+rVV10": 1.98, "CCSD(T) on a cluster": 2.09, "HSE06-D3(BJ)": 1.9, "rev-vdW-DF2": 1.91, "RPBE": 2.52, "ωB97M-V on a cluster": 2.13}, "agreement": "The slab's 3 methods with dispersion span 0.08 eV, or 4% of r²SCAN+rVV10's value.", "zero_point_term_to_add_eV": {"r²SCAN+rVV10": -0.06}}, {"quantity": "adsorption energy", "definition": "The energy of the adsorbed complex less that of the reactants apart. It's negative where the gas binds, before it reacts. Only places near the reacting sites were searched.", "eV": {"r²SCAN+rVV10": -0.38, "CCSD(T) on a cluster": -0.52, "HSE06-D3(BJ)": -0.59, "rev-vdW-DF2": -0.4, "RPBE": 0.3, "ωB97M-V on a cluster": -0.54}, "agreement": "The slab's 3 methods with dispersion agree on the sign, and span 0.21 eV, or 55% of r²SCAN+rVV10's value. RPBE, without dispersion, has the opposite sign to r²SCAN+rVV10.", "zero_point_term_to_add_eV": {"r²SCAN+rVV10": 0.01}}, {"quantity": "reaction energy", "definition": "The energy of the products apart less that of the reactants apart. It's negative where the step releases energy. The surface after was relaxed from this path's end, and may not be in its lowest form.", "eV": {"r²SCAN+rVV10": 1.45, "CCSD(T) on a cluster": 1.21, "HSE06-D3(BJ)": 1.08, "rev-vdW-DF2": 1.34, "RPBE": 1.88, "ωB97M-V on a cluster": 1.27}, "agreement": "The slab's 3 methods with dispersion agree on the sign, and span 0.37 eV, or 26% of r²SCAN+rVV10's value. RPBE, without dispersion, has the same sign as r²SCAN+rVV10.", "zero_point_term_to_add_eV": {"r²SCAN+rVV10": -0.05}}, {"quantity": "reaction energy before anything leaves", "definition": "The energy of the path's end less that of the reactants apart.", "eV": {"r²SCAN+rVV10": 1.28, "CCSD(T) on a cluster": 1.08, "HSE06-D3(BJ)": 0.95, "rev-vdW-DF2": 1.19, "RPBE": 2.2, "ωB97M-V on a cluster": 1.11}, "agreement": "The slab's 3 methods with dispersion agree on the sign, and span 0.33 eV, or 26% of r²SCAN+rVV10's value. RPBE, without dispersion, has the same sign as r²SCAN+rVV10.", "zero_point_term_to_add_eV": {"r²SCAN+rVV10": 0.0}}, {"quantity": "desorption energy of what leaves", "definition": "The energy of the products apart less that of the path's end. It includes the surface's relaxation afterwards, and no barrier to it was searched for.", "eV": {"r²SCAN+rVV10": 0.17, "CCSD(T) on a cluster": 0.12, "HSE06-D3(BJ)": 0.13, "rev-vdW-DF2": 0.15, "RPBE": -0.33, "ωB97M-V on a cluster": 0.16}, "agreement": "The slab's 3 methods with dispersion agree on the sign, and span 0.04 eV, or 24% of r²SCAN+rVV10's value. RPBE, without dispersion, has the opposite sign to r²SCAN+rVV10.", "zero_point_term_to_add_eV": {"r²SCAN+rVV10": -0.05}}], "rate_constants": {"about": "log₁₀ of rates in s⁻¹ over one saddle at one site, by harmonic transition-state theory. Each takes its method's energies, and r²SCAN+rVV10's quantum vibrations of the atoms that the zero-point terms cover, with those under 50 cm⁻¹ raised to that. The spread is that of the methods with dispersion. It isn't the whole error, since tunnelling, other paths, anharmonic motion and the other atoms' entropy are left out. None is given where a barrier is too low for the theory, or from a molecule that the method binds by under 3kT. They haven't been checked against measurements, and aren't rates of growth or etching.", "tables": [{"of": "From the gas over the saddle. It's for a free site and an ideal gas at 1 Torr, and holds while adsorbed molecules mostly desorb again. None is given where they would mostly fill the site.", "rates": [{"celsius": 100, "log10_per_second": {"r²SCAN+rVV10": -20.6, "CCSD(T) on a cluster": -20.1, "HSE06-D3(BJ)": -16.6, "rev-vdW-DF2": -19.3, "RPBE": -33.0, "ωB97M-V on a cluster": -20.5}, "spread_in_decades": 4.0}, {"celsius": 200, "log10_per_second": {"r²SCAN+rVV10": -15.9, "CCSD(T) on a cluster": -15.6, "HSE06-D3(BJ)": -12.8, "rev-vdW-DF2": -14.9, "RPBE": -25.7, "ωB97M-V on a cluster": -15.8}, "spread_in_decades": 3.1}, {"celsius": 300, "log10_per_second": {"r²SCAN+rVV10": -12.8, "CCSD(T) on a cluster": -12.5, "HSE06-D3(BJ)": -10.3, "rev-vdW-DF2": -12.0, "RPBE": -20.9, "ωB97M-V on a cluster": -12.8}, "spread_in_decades": 2.5}, {"celsius": 400, "log10_per_second": {"r²SCAN+rVV10": -10.6, "CCSD(T) on a cluster": -10.4, "HSE06-D3(BJ)": -8.5, "rev-vdW-DF2": -9.9, "RPBE": -17.5, "ωB97M-V on a cluster": -10.6}, "spread_in_decades": 2.1}]}, {"of": "From the adsorbed complex over the saddle. The molecule can desorb instead, so this doesn't rank gases by how readily they react.", "rates": [{"celsius": 100, "log10_per_second": {"r²SCAN+rVV10": -13.7, "CCSD(T) on a cluster": -15.1, "HSE06-D3(BJ)": -12.6, "rev-vdW-DF2": -12.8, "RPBE": null, "ωB97M-V on a cluster": -15.8}, "spread_in_decades": 3.2}, {"celsius": 200, "log10_per_second": {"r²SCAN+rVV10": -8.2, "CCSD(T) on a cluster": -9.3, "HSE06-D3(BJ)": -7.3, "rev-vdW-DF2": -7.4, "RPBE": null, "ωB97M-V on a cluster": -9.8}, "spread_in_decades": 2.5}, {"celsius": 300, "log10_per_second": {"r²SCAN+rVV10": -4.5, "CCSD(T) on a cluster": -5.4, "HSE06-D3(BJ)": -3.8, "rev-vdW-DF2": -3.9, "RPBE": null, "ωB97M-V on a cluster": -5.9}, "spread_in_decades": 2.1}, {"celsius": 400, "log10_per_second": {"r²SCAN+rVV10": -2.0, "CCSD(T) on a cluster": -2.8, "HSE06-D3(BJ)": -1.4, "rev-vdW-DF2": -1.5, "RPBE": null, "ωB97M-V on a cluster": -3.1}, "spread_in_decades": 1.7}]}, {"of": "Backwards from the path's end over the saddle. The molecule can desorb instead, so this doesn't rank gases by how readily they react.", "rates": [{"celsius": 100, "log10_per_second": {"r²SCAN+rVV10": 8.7, "CCSD(T) on a cluster": null, "HSE06-D3(BJ)": null, "rev-vdW-DF2": 8.8, "RPBE": null, "ωB97M-V on a cluster": 6.6}}, {"celsius": 200, "log10_per_second": {"r²SCAN+rVV10": 9.6, "CCSD(T) on a cluster": null, "HSE06-D3(BJ)": null, "rev-vdW-DF2": null, "RPBE": null, "ωB97M-V on a cluster": null}}]}]}, "notes": ["A separate search over sites and conformers found no product of this equation alone that lies more than 0.05 eV below this path's.", "HSE06-D3(BJ)'s exact exchange is on VASP's coarser grid (PRECFOCK = Fast). "], "states": {"about": "All of these are r²SCAN+rVV10's, unless a key names another method. An atom's number is its place in the cell, and a bonded neighbour is any atom within about 1.3 times the sum of the covalent radii, which at a saddle can be a mere contact. Energies count from the surface before the step, with any arriving gas far away. An imaginary wavenumber is from DFT's curvature along a direction that the optimiser's model gave, so its size is roughly a lower limit. Stiff vibrations are the harmonic ones above 1300 cm⁻¹, of the atoms around the reacting bonds alone. A slab's gap and edges are those of the whole thin slab at its k-points, surface states and underside included, so they aren't the material's own. Those points omit Γ, so they can overstate even the slab's gap, and serve only to compare states. Where a molecule has no bound empty level, its LUMO is a state of its box. The dipole is the whole cell's, and is positive where its positive end is on top. Bader's charges are left out where their basins were doubtful, and on a slab with covalent bonds between like atoms, where their signs can mislead. Hirshfeld's are on another scale, and are usually several times smaller. ", "in_order": [{"state": "the surface before the step", "is": "a minimum", "lengths_Å": {"Si49–H67": 1.5}, "stiff_vibrations_per_cm": [2142], "bonded_neighbours_Å": {"Si49": "H67 1.50, Si40 2.35, Si39 2.35, Si37 2.35", "H67": "Si49 1.50"}, "hirshfeld_charges_e": {"Si49": 0.06, "H67": -0.07}, "gap_eV": {"r²SCAN+rVV10": 1.43, "HSE06-D3(BJ)": 1.85}, "band_edges_from_the_vacuum_eV": {"r²SCAN+rVV10": {"highest_filled": -5.05, "lowest_empty": -3.62}, "HSE06-D3(BJ)": {"highest_filled": -5.27, "lowest_empty": -3.42}}, "dipole_e_Å": 0.0}, {"state": "the arriving gas", "is": "a molecule of ZrCl₄", "lengths_Å": {"Zr73–Cl75": 2.32}, "bonded_neighbours_Å": {"Zr73": "Cl76 2.32, Cl75 2.32, Cl74 2.32, Cl77 2.32", "Cl75": "Zr73 2.32"}, "homo_lumo_gap_eV": {"r²SCAN+rVV10": 5.3, "HSE06-D3(BJ)": 6.2}}, {"state": "the adsorbed complex", "is": "a minimum off the path, the lowest that was found with the gas whole, which may lie at another site", "energy_eV": -0.38, "lengths_Å": {"Zr73–Cl75": 2.33, "Zr73–H67": 2.62, "Zr73–Si49": 4.13}, "stiff_vibrations_per_cm": [2053], "bonded_neighbours_Å": {"Si49": "H67 1.51, Si39 2.35, Si40 2.35, Si37 2.35", "H67": "Si49 1.51", "Zr73": "Cl77 2.32, Cl75 2.33, Cl74 2.33, Cl76 2.33", "Cl75": "Zr73 2.33"}, "hirshfeld_charges_e": {"Si49": 0.06, "H67": -0.11, "Cl75": -0.19}, "gap_eV": {"r²SCAN+rVV10": 1.43, "HSE06-D3(BJ)": 1.85}, "dipole_e_Å": -0.18}, {"state": "the path's start", "is": "a minimum", "energy_eV": -0.31, "lengths_Å": {"H67–Cl75": 3.18, "Zr73–Si49": 4.49, "Si49–H67": 1.5, "Zr73–Cl75": 2.33}}, {"state": "the saddle", "is": "a saddle", "energy_eV": 1.6, "lengths_Å": {"H67–Cl75": 1.38, "Zr73–Si49": 2.91, "Si49–H67": 2.22, "Zr73–Cl75": 2.72}, "angles_deg": {"Si49–H67–Cl75": 162, "Zr73–Cl75–H67": 64, "H67–Si49–Zr73": 55, "Cl75–Zr73–Si49": 78}, "stiff_vibrations_per_cm": [1767], "bonded_neighbours_Å": {"Si49": "Si40 2.38, Si37 2.38, Si39 2.40, Zr73 2.91", "H67": "Cl75 1.38", "Zr73": "Cl74 2.33, Cl77 2.33, Cl76 2.34, Cl75 2.72, Si49 2.91", "Cl75": "H67 1.38, Zr73 2.72"}, "hirshfeld_charges_e": {"Si49": -0.11, "H67": 0.03, "Cl75": 0.0}, "gap_eV": {"r²SCAN+rVV10": 1.34, "HSE06-D3(BJ)": 1.82}, "dipole_e_Å": -0.19}, {"state": "the path's end", "is": "a minimum", "energy_eV": 1.28, "lengths_Å": {"H67–Cl75": 1.33, "Zr73–Si49": 2.79, "Si49–H67": 3.9, "Zr73–Cl75": 2.84}, "stiff_vibrations_per_cm": [2236], "bonded_neighbours_Å": {"Si49": "Si39 2.36, Si40 2.37, Si37 2.37, Zr73 2.79", "H67": "Cl75 1.33", "Zr73": "Cl74 2.32, Cl76 2.35, Cl77 2.35, Cl75 2.84, Si49 2.79", "Cl75": "H67 1.33, Zr73 2.84"}, "hirshfeld_charges_e": {"Si49": -0.14, "H67": 0.08, "Cl75": 0.0}, "gap_eV": {"r²SCAN+rVV10": 1.39, "HSE06-D3(BJ)": 1.83}, "dipole_e_Å": -0.17}, {"state": "the surface after the step", "is": "a minimum", "lengths_Å": {"Zr73–Si49": 2.73}, "bonded_neighbours_Å": {"Si49": "Si40 2.36, Si39 2.36, Si37 2.36, Zr73 2.73", "Zr73": "Cl74 2.32, Cl77 2.32, Cl76 2.32, Si49 2.73"}, "hirshfeld_charges_e": {"Si49": -0.14}, "gap_eV": {"r²SCAN+rVV10": 1.34, "HSE06-D3(BJ)": 1.8}, "band_edges_from_the_vacuum_eV": {"r²SCAN+rVV10": {"highest_filled": -5.11, "lowest_empty": -3.78}, "HSE06-D3(BJ)": {"highest_filled": -5.36, "lowest_empty": -3.55}}, "dipole_e_Å": -0.03}, {"state": "the leaving gas", "is": "a molecule of HCl", "lengths_Å": {"H67–Cl75": 1.28}, "stiff_vibrations_per_cm": [2971], "bonded_neighbours_Å": {"H67": "Cl75 1.28", "Cl75": "H67 1.28"}, "hirshfeld_charges_e": {"H67": 0.11, "Cl75": -0.11}, "homo_lumo_gap_eV": {"r²SCAN+rVV10": 7.8, "HSE06-D3(BJ)": 8.31}}]}, "structures": {"about": "Positions in Å of the reacting groups and the atoms that hold them, with the vacuum along +z. The slab is periodic in its plane, so two bonded atoms may be printed a cell apart. The minima and saddles are r²SCAN+rVV10's.", "the path's start": "Si37 5.76 5.56 13.77; Si39 7.68 2.21 13.78; Si40 9.62 5.55 13.77; Si49 7.69 4.44 14.52; H67 7.69 4.44 16.02; Zr73 7.69 4.46 19.01; Cl74 6.64 6.42 18.33; Cl75 6.53 2.57 18.31; Cl76 9.91 4.39 18.33; Cl77 7.69 4.45 21.33", "the saddle": "Si37 5.78 5.53 13.82; Si39 7.69 2.24 13.81; Si40 9.60 5.53 13.82; Si49 7.69 4.46 14.73; H67 7.68 2.88 16.28; Zr73 7.69 4.96 17.59; Cl74 7.70 7.28 17.53; Cl75 7.68 2.24 17.51; Cl76 9.72 4.67 18.72; Cl77 5.67 4.69 18.72", "the path's end": "Si37 5.79 5.53 13.82; Si39 7.67 2.24 13.81; Si40 9.59 5.53 13.81; Si49 7.69 4.43 14.71; H67 8.76 1.37 16.89; Zr73 7.72 4.51 17.50; Cl74 7.63 6.83 17.66; Cl75 7.76 1.68 17.70; Cl76 9.89 4.19 18.34; Cl77 5.67 4.01 18.52"}, "run_times": ["search for the step's paths with the learned potential PET-MAD and D3(BJ) (77 atoms): 1,020 s on 16 vCPUs (AMD EPYC).", "first guesses at the step's saddles with the learned potential PET-MAD and D3(BJ) (77 atoms): 164 s on 16 vCPUs (AMD EPYC).", "searches for saddles and their ends with a learned potential, and not DFT, 3 runs (77 atoms): 5 to 65 s each on one shared H100.", "relaxations with a learned potential, and not DFT, 2 runs (75 to 77 atoms): 12 to 15 s each on one shared H100.", "checks of the proposed structures with the learned potential PET-MAD and D3(BJ), 2 runs (77 atoms): 18 to 49 s each on 8 vCPUs (AMD EPYC).", "search for the lowest product with the learned potential PET-MAD and D3(BJ) (77 atoms): 108 s on 16 vCPUs (AMD EPYC).", "single points of a molecule or a capped cluster in HSE06-D3(BJ), ωB97M-V, r²SCAN+rVV10, in a triple-zeta basis, in PySCF, 4 runs (2 to 17 atoms): 11 to 226 s each on 8 vCPUs (AMD EPYC).", "CCSD(T) of a molecule or a capped cluster in a triple-zeta basis, with MP2 in a quadruple-zeta one, in PySCF, 3 runs (2 to 14 atoms): 8 to 158 s each on 8 vCPUs (AMD EPYC, Intel Xeon).", "single points of a molecule or a capped cluster in HSE06-D3(BJ), ωB97M-V, r²SCAN+rVV10, in a triple-zeta basis, in PySCF, 3 runs (19 atoms): 170 to 181 s each on 16 vCPUs (AMD EPYC).", "CCSD(T) of a molecule or a capped cluster in a triple-zeta basis, with MP2 in a quadruple-zeta one, in PySCF, 4 runs (17 to 19 atoms): 1,122 to 3,271 s each on 16 vCPUs (AMD EPYC)."]}